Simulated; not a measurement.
{"formula": "Na4SnO3", "space_group": "Cc", "property": "effective masses", "method": {"name": "r²SCAN without spin–orbit coupling or phonons, as the bare bands' conductivity masses, averaged over each edge's carriers at 300 K", "program": "The DFT code and BoltzTraP2 26.3.1", "known_error": "In our tests against HSE06 with spin–orbit coupling, r²SCAN's mean masses were 8% off for the electrons of 12 semiconductors and 13% off for the holes of nine, which were mostly too light."}, "notes": ["A carrier's mass is the harmonic mean over directions.", "The distance to the next band is the least at one k-point, among the states within 0.1 eV of the edge.", "Values are capped at 50 mₑ. A heavier mass is only rough, and the interpolation's noise can make it far too light.", "Coordinates of k are in the reciprocal axes of the conventional cell.", "The remaining notes are on the crystal's structure and ground state.", "The gap in r²SCAN is typically 20 to 30% too narrow, by our tests."], "structure": {"cell": {"a": 5.785, "b": 16.627, "c": 5.852, "beta": 110.08}, "sites": [["Na", "4a", 0, 0.0338, 0], ["Na", "4a", 0.017, 0.4565, 0.0328], ["Na", "4a", 0.0184, 0.2467, 0.0049], ["Na", "4a", 0.4681, 0.3591, 0.0601], ["Sn", "4a", 0.0209, 0.3574, 0.5039], ["O", "4a", 0.222, 0.3396, 0.283], ["O", "4a", 0.2541, 0.4343, 0.7408], ["O", "4a", 0.2773, 0.0623, 0.7907]], "relaxed_in": "r²SCAN", "starting_structure": "a calculated one from the Materials Project"}, "values": {"electron_mass_mₑ": 1.4, "electron_masses_by_direction_mₑ": {"at 3° from [10−1]": 0.75, "at 4° from [101]": 1.2, "along b": "over 50"}, "electron_density_of_states_mass_mₑ": 2.8, "effective_density_of_conduction_states_at_300_K_per_cm3": 1.2e+20, "conduction_bottom_at": "zone-boundary point k = (0.5, 0.5, −0.5)", "distance_to_the_next_conduction_band_eV": 0.65, "hole_mass_mₑ": 2.3, "hole_masses_by_direction_mₑ": {"along b": 1.4, "at 4° from [101]": 2.1, "at 5° from [10−1]": 8.4}, "hole_density_of_states_mass_mₑ": 2.6, "effective_density_of_valence_states_at_300_K_per_cm3": 1.1e+20, "valence_top_at": "Γ", "distance_to_the_next_valence_band_eV": 0.45}, "ground_state": {"method": "r²SCAN", "program": "dft", "energy_above_hull_meV_per_atom": 0, "magnetic_order": "none"}, "notes_on_the_results": {"notes": ["Electrons, whose edge lies at the zone-boundary point k = (0.5, 0.5, −0.5): 0.75 mₑ at 3° from [10−1], 1.20 at 4° from [101] and 190 along b, with a harmonic mean of 1.38. Their density-of-states mass, with all bands and valleys, is 2.84 mₑ. At the edge's own wavevector, the next band lies 0.87 eV higher. Among the states within 0.1 eV of the edge, that vertical distance falls to about 0.65 eV."]}, "run_times": {"this_property": ["r²SCAN single point with band energies, 5 runs (16 atoms, 40 k-points): from 14 s (bands at 77 k-points) to 30 s (bands at 299 k-points) on 16 vCPUs (AMD EPYC), summing to 2.1 min.", "r²SCAN single point with band energies (16 atoms, 40 k-points, bands at 1 k-point): 14 s on 4 vCPUs (AMD EPYC).", "BoltzTraP2, band interpolation and Boltzmann transport (16 atoms, 4 bands, 596 irreducible k-points): 7 s on 4 vCPUs (AMD EPYC).", "Together these used 35 vCPU-minutes."]}}